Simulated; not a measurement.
{"formula": "Y2Au4Al3", "space_group": "Cmce", "property": "relaxed structure and formation energy", "method": {"name": "r²SCAN", "program": "our DFT code", "known_error": "On alloys and other crystals with few anions or none in our tests, it missed measured formation enthalpies by 0.05 eV per atom and volumes by 1.5% on average. Its competing phases and elements may have used any of our builds. Put on one zero, their energies agreed within 0.13 meV per atom in nine of ten, but about one magnetic run in fifty ended in another state."}, "notes": ["A learned potential took the relaxation's first steps, and DFT finished it. No distortion of lower symmetry was looked for, except any that an order of spins or orbitals brings, so the crystal may be unstable against one.", "The values with spin–orbit coupling rest on a further run, with no atom moved. All the others leave it out. In our tests on six compounds, our DFT code and VASP differed by 0.01 eV per atom on average in the coupling's effect on the formation energy.", "The hull is built from a list of measured and predicted phases of these elements, in the same method. Most of those were relaxed by a learned potential and then loosely by DFT, which in a few left the potential's cell as it was.", "In our tests the cohesive energies of 22 transition metals missed by 0.4 eV per atom on average, and a compound carries its elements' errors in proportion.", "The states at the Fermi level are averaged over about 0.1 eV.", "A label such as Au1 counts that element's sites, in the structure's order.", "The formation energy is relative to hcp Y (ferromagnetic in r²SCAN, unlike the real metal; the moments lower that metal by about 40 meV per Y atom), fcc Au and fcc Al.", "Our list of phases has no other structure of this formula, so none was compared."], "values": {"formation_energy_eV_per_atom": -0.763, "energy_above_hull_meV_per_atom": 45, "cohesive_energy_eV_per_atom": 4.4, "band_gap_eV": 0.0, "states_at_fermi_level_per_eV_per_atom": 0.34, "unenhanced_sommerfeld_coefficient_mJ_per_K2_per_mol_of_atoms": 0.8, "density_g_per_cm3": 10.08, "volume_Å3_per_atom": 19.16, "magnetic_order": "none", "formation_energy_with_spin_orbit_eV_per_atom": -0.795, "band_gap_with_spin_orbit_eV": 0.0, "states_at_fermi_level_with_spin_orbit_per_eV_per_atom": 0.34, "dimensions_of_bonding": 3, "is_polar": false, "nearest_neighbours_Å": {"Au–Al": 2.57, "Y–Au": 3.09}, "neighbours": {"Y": "8 Au at 3.09 to 3.50 Å, 7 Al at 3.17 to 3.59 Å and 3 Y (1 at 3.61 and 2 at 3.72 Å)", "Au1": "3 Al (2 at 2.57 and 1 at 2.66 Å), 4 Au (2 at 2.89 and 2 at 3.16 Å) and 4 Y (2 at 3.09 and 2 at 3.19 Å)", "Au2": "5 Al (2 at 2.65, 2 at 2.68 and 1 at 2.80 Å), 4 Y (1 at 3.10, 2 at 3.15 and 1 at 3.50 Å) and 2 Au at 3.16 Å", "Al1": "6 Au (4 at 2.57 and 2 at 2.80 Å) and 6 Y (4 at 3.41 and 2 at 3.50 Å) [icosahedron]", "Al2": "5 Au (2 at 2.65, 1 at 2.66 and 2 at 2.68 Å), 2 Al at 2.89 Å and 4 Y (2 at 3.17 and 2 at 3.59 Å)"}, "lowest_mixture_of_other_formulas": [{"formula": "YAu2Al2", "space_group": "P4/nmm", "share_of_atoms": 0.833, "formation_energy_eV_per_atom": -0.786, "structure_is_by_analogy": true}, {"formula": "YAu2", "space_group": "I4/mmm", "share_of_atoms": 0.167, "formation_energy_eV_per_atom": -0.919, "structure_is_from": "the Materials Project"}], "energy_above_that_mixture_meV_per_atom": 45}, "structure": {"cell": {"a": 5.779, "b": 15.632, "c": 7.637}, "sites": [["Y", "8f", 0, 0.1053, 0.4038], ["Au", "8e", 0.25, 0.4398, 0.25], ["Au", "8f", 0, 0.1789, 0.0266], ["Al", "4a", 0, 0, 0], ["Al", "8e", 0.25, 0.2695, 0.25]], "relaxed_in": "r²SCAN", "before_relaxation": {"source": "a calculated one from the Alexandria database", "space_group": "Cmce", "cell": {"a": 5.811, "b": 15.696, "c": 7.728}, "sites": [["Y", "8f", 0, 0.1053, 0.4038], ["Au", "8e", 0.25, 0.4401, 0.25], ["Au", "8f", 0, 0.1794, 0.0271], ["Al", "4a", 0, 0, 0], ["Al", "8e", 0.25, 0.2696, 0.25]]}}, "notes_on_the_results": {"notes": ["No lower state came from starting with parallel or opposed spins."]}, "run_times": {"relaxation_and_ground_state": ["The learned potential PET-MAD, first guess at the structure, which DFT may not use (18 atoms): 14 s on 4 vCPUs (AMD EPYC).", "Our DFT code, r²SCAN single point, 2 runs (18 atoms): 8 s (96 k-points, light settings) and 61 s (36 k-points, spin-polarised) on 4 vCPUs.", "Our DFT code, r²SCAN single point, 9 runs: from 8 s (18 atoms, 96 k-points, spin-polarised, light settings) to 71 s (36 atoms, 48 k-points, spin-polarised, light settings) on 16 vCPUs, summing to 4.0 min.", "Our DFT code, r²SCAN relaxation (18 atoms, 120 k-points, 5 steps): 27 s on 16 vCPUs (Intel Xeon).", "Our DFT code, r²SCAN single point with band energies (18 atoms, 144 k-points, bands at 134 k-points): 31 s on 16 vCPUs (Intel Xeon).", "Our DFT code, r²SCAN single point with density of states (18 atoms, 72 k-points, 576-point k-mesh for the density of states): 26 s on 16 vCPUs (Intel Xeon).", "Our DFT code, r²SCAN+SOC single point with density of states (18 atoms, 72 k-points, 576-point k-mesh for the density of states): 82 s on 16 vCPUs (Intel Xeon).", "Together these used 1.9 vCPU-hours."]}}